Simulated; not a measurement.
{"formula": "RbBa2NpO5", "space_group": "Immm", "property": "refractive index and optical absorption", "method": {"name": "r²SCAN by independent particles, moved to HSE06's gap, without excitons, local fields, phonons or spin–orbit coupling", "program": "our DFT code", "known_error": "We have no test on magnets, and in our tests on 54 other crystals with direct gaps over 1.2 eV, it missed the refractive index measured below the gap by 3% on average."}, "notes": ["Spin–orbit coupling, which is left out, splits a partly filled f shell, and may change the gap and this spectrum markedly.", "The onsets share the error of HSE06's gap. We have no test on such magnets, and in our tests on four magnetic dioxides of actinides HSE06 missed the measured gap by 0.3 eV on average.", "The remaining notes are on the crystal's structure and ground state.", "A partly filled 5f shell has several states in r²SCAN, and a calculation can end in one that is up to 0.1 eV per atom above the lowest, with another gap and another ranking of the magnetic orders.", "The ground state's moments on neptunium are the spins alone, without the orbital moments that spin–orbit coupling brings. The real moments on neptunium, and their order, may be quite different, or they may vanish.", "r²SCAN puts the filled 5f levels of neptunium too high and the empty ones too low, so the real gap may be much wider than r²SCAN's, as it was by 1.5 to 2 eV in our tests of three dioxides.", "With spin–orbit coupling a gap in r²SCAN is usually too narrow, so it needn't be nearer the real one than the gap without.", "r²SCAN can choose the wrong magnetic order, or give one to a crystal that really has none."], "caution": "Some of these results are doubtful; see the notes after them.", "values": {"refractive_index_at_long_wavelengths": 1.88, "electronic_permittivity": 3.52, "refractive_index_at_589_nm": 1.91, "refractive_index_at_589_nm_by_polarisation": {"along a": 1.88, "along b": 1.89, "along c": 1.97}, "birefringence_at_long_wavelengths": 0.084, "birefringence_at_589_nm": 0.088, "abbe_number": 34, "onset_of_direct_absorption_at_1_per_μm_eV": 3.6, "onset_above_band_gap_eV": 0.58, "onset_of_direct_absorption_at_10_per_μm_eV": 5.38, "direct_absorption_at_589_nm_per_μm": 0, "efficiency_of_an_ideal_solar_cell_0.5_μm_thick_by_direct_absorption_percent": 1.0}, "structure": {"cell": {"a": 4.423, "b": 6.561, "c": 12.275}, "sites": [["Rb", "2a", 0, 0, 0], ["Ba", "4j", 0.5, 0, 0.2765], ["Np", "2c", 0.5, 0.5, 0], ["O", "2d", 0.5, 0, 0.5], ["O", "8l", 0, 0.2147, 0.3702]], "relaxed_in": "r²SCAN", "starting_structure": "a calculated one from the Alexandria database"}, "ground_state": {"method": "r²SCAN", "program": "our DFT code", "energy_above_hull_meV_per_atom": 12, "magnetic_order": "antiferromagnetic"}, "repeats": [{"of": "an absorption spectrum", "report": ["It gave no result. VASP could not calculate the spectrum."]}], "notes_on_the_results": {"notes": ["Every transition is moved up by 1.95 eV, which makes the least direct gap 3.02 eV, as in HSE06. That is also its band gap, to within 0.02 eV.", "The transition across r²SCAN's least direct gap is forbidden or nearly so: its Kane energy 2|p|²/m is under 0.01 eV. No transition at that point up to 3.0 eV higher has a mean Kane energy of 1 eV.", "Direct absorption that is under 1 per μm, but can still matter in a thick piece, begins at the least direct gap of 3.02 eV.", "Some polarisation reaches 1 per μm at 3.04 eV, but from 3.05 to 3.56 eV none does, and only at 4.12 eV do they all. By axis, it is first reached at 3.56 eV along a, 3.89 eV along b and 4.03 eV along c. In between, the strongest absorption falls back to 0.01 per μm, at 3.24 eV.", "Up to 10 eV, the mean ε₂, smoothed by 0.1 eV, has peaks of 1.9 at 6.0 eV and 4.4 at 8.1 eV.", "Sunlight (AM1.5G) offers 1.8 mA/cm² above the band gap of 3.01 eV, of which a film 500 nm thick on a mirror, with no reflection at its front, absorbs 0.4. With only the radiative loss of a perfect absorber with that gap, a film's efficiency would be 1.0%. That is as uncertain as the absorption near the edge.", "The shift exceeds the gap that it corrects, so the strength of the absorption near the edge is uncertain. Where that absorption is strong, the index is uncertain too, even at long wavelengths. In a magnet one shift for all transitions is crude, and those within an ion's own shell, which colour many such crystals, are missing. With Np, spin–orbit coupling could lower the edge by anything from almost nothing to about 1.2 eV, and no value from this spectrum is corrected for that. If p, d or f levels of Np form a band edge, spin–orbit coupling mixes them, which can brighten a weak or forbidden transition, though not one that parity forbids, and can shrink the spread between polarisations. r²SCAN misplaces the f levels of Np, so the transitions from or to them are unreliable.", "The order of its spins splits polarisations that the given structure makes alike, so the spread of the onsets is unsure, and the birefringence may owe something to that order.", "A weaker band lies below the main absorption, and the onset at 1 per μm may be either's.", "The remaining notes are on the crystal's structure and ground state.", "The ground state's band edges weren't searched for again with spin–orbit coupling, so its gap with that may be too wide."]}, "run_times": {"this_property": ["Our DFT code, HSE06 single point with band energies, 2 runs (36 atoms, 15 k-points, bands at 6 k-points, spin-polarised): 15 to 16 min each on 32 vCPUs (Intel Xeon).", "Our DFT code, PBEsol+U single point, 2 runs (36 atoms, 9 k-points, spin-polarised): 24 s to 1.8 min each on 4 vCPUs.", "Our DFT code, PBEsol+U single point (36 atoms, 9 k-points, spin-polarised): 50 s on 16 vCPUs (Intel Xeon).", "Our DFT code, PBEsol+U search for the lowest filling of the orbitals (36 atoms, 9 k-points, spin-polarised, light settings): 10 min on 4 vCPUs (Intel Xeon).", "Our DFT code, r²SCAN single point with independent-particle optics, 2 runs (36 atoms, 72 k-points, spin-polarised): 2.6 min (1 k-point for the optics, 138 empty bands) and 68 min (225 empty bands, k·p interpolation between the k-points) on 16 vCPUs (Intel Xeon).", "Together these used 36 vCPU-hours."]}}